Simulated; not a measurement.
{"formula": "KNaLaNbO5", "space_group": "P4/nmm", "property": "band gap under pressure", "method": {"name": "r²SCAN, from cells of slightly less and more volume with the shape and atoms relaxed, at 0 K", "program": "dft", "known_error": "In our tests of r²SCAN on nine mostly stiff crystals without moments, the gap's dE/d ln V was on average 1.0 eV from the measured one and its dE/dP 7 meV per GPa, though a soft crystal's error per GPa can be many times that."}, "notes": ["The remaining notes are on the crystal's structure and ground state.", "In a wide-gap oxide of Ti, V, Nb, Ta, Mo or W, the gap in r²SCAN is typically 0 to 15% below the measured edge of absorption, by our tests."], "caution": "Some of these results are doubtful; see the notes after them.", "values": {"gap_slope_with_pressure_meV_per_GPa": 6.1, "gap_slope_with_log_volume_eV": -0.47, "least_direct_gap_slope_with_log_volume_eV": -1.16, "hydrostatic_bulk_modulus_GPa": 77.7}, "structure": {"origin_choice": 2, "cell": {"a": 5.796, "c": 8.271}, "sites": [["K", "2a", 0.75, 0.25, 0], ["Na", "2c", 0.25, 0.25, 0.2413], ["La", "2b", 0.75, 0.25, 0.5], ["Nb", "2c", 0.25, 0.25, 0.747], ["O", "2c", 0.25, 0.25, 0.9686], ["O", "8j", 0.0216, 0.0216, 0.6762]], "relaxed_in": "r²SCAN", "starting_structure": "a measured one from the Crystallography Open Database"}, "ground_state": {"method": "r²SCAN", "program": "dft", "energy_above_hull_meV_per_atom": 0, "band_gap_eV": 4.05, "magnetic_order": "none"}, "notes_on_the_results": {"notes": ["With 2% less and more volume (steps of 0.02 in ln V), and the shape and atoms relaxed, the pressure changes by +1.64 and −1.47 GPa, which is a bulk modulus of 77.7 GPa. Each 1% of volume changes a by 0.26% and c by 0.49%.", "The r²SCAN gap changes by +8 meV when squeezed and by −11 meV when stretched, so dE/d ln V is −0.47 eV and dE/dP is 6.1 meV per GPa.", "The least direct gap changes by +22 meV when squeezed and by −24 meV when stretched, so its dE/d ln V is −1.16 eV and its dE/dP is 14.9 meV per GPa.", "A slope of under 1 eV in the volume is within the method's error, so even its sign is unsure."]}, "run_times": {"this_property": ["r²SCAN relaxation in a fixed cell, 5 runs (18 atoms, 150 k-points): from 10 s (2 steps) to 19 s (5 steps) on 16 vCPUs (AMD EPYC), summing to 73 s.", "r²SCAN single point with band energies, 3 runs (18 atoms, 36 k-points, bands at 17 k-points): 12 to 13 s each on 4 vCPUs (AMD EPYC), summing to 38 s.", "Together these used 22 vCPU-minutes."]}}